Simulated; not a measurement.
{"subject": "Diffusion of Te along the Σ5 (310)[001] symmetric tilt boundary of Ir (fcc)", "series": ["Solutes and the host's own atoms diffusing along the Σ5 (310)[001] symmetric tilt boundary of Ir (fcc), in which the moving element changes", "Diffusion of Te along grain boundaries of Ir (fcc), in which the boundary changes", "Diffusion of Te along the Σ5 (310)[001] symmetric tilt boundary of metals, in which the host changes"], "method": "Plane-wave PAW r²SCAN, at a cutoff of 570 eV, with no spin–orbit coupling, zero-point energy, tunnelling or entropy. The periodic cell has 176 sites and one defect, 9.8 Å from its images. Its size is fixed, as are the atoms at its second boundary, 13.8 Å away. The perfect crystal's cell has 108 sites, and meshes that are about as dense. A learned potential proposed the defect's forms and the hops between them, some of several atoms at once, within about 4.5 Å of the boundary. An optimiser of ours then relaxed on r²SCAN's forces the forms that might be lowest, and the forms and saddles of the lowest routes, aiming at 0.03 eV/Å, on 4 k-points and with a Gaussian smearing of 0.25 eV. Those runs had no spin. Hops in which atoms pass from site to site in a ring round the cell were left out. Each relaxed hop was traced from end to end, in steps that move no atom by more than about 1 Å, so a short one may have no points but its ends and its top. No frequencies were calculated. Each energy is a single point on 23 k-points, with a search for lower electronic states, extrapolated from a smearing of 0.15 eV. There the program solves a few k-points and interpolates to the rest, and the search's trials take a coarser mesh. The other methods are such single points on r²SCAN's deciding structures, on 23 k-points, scaled to their own volume of Ir: PBEsol (330 eV, lengths × 0.9959) and RPBE (330 eV, lengths × 1.011). Lengths, charges and moments are r²SCAN's. A route is a chain of hops that carries Te on without end, at least partly along the named direction, and its migration barrier is its highest point over that defect's lowest form. A guest and its vacancy or extra atom travel together, within about half the cell's width, so routes on which they part are left out. Each activation energy counts from the lowest state in its own cell, so where the boundary binds the mover it can have a higher one than the crystal and still carry more. An activation energy adds the cost of forming that defect from the lowest state of Te in the same cell, with the host's atoms taken from or given to the perfect crystal.", "known_errors": "In random cases without a gap, a second search, twice as hard and on another potential, changed the easiest direction's value by 0.03 eV on average (2% of the mean value), and by over 0.1 eV in 4 of 32, and the other direction's by 0.02 eV on average (1% of the mean value), and by over 0.1 eV in 3 of 32. In tests, mostly of metals' grain boundaries, a new search in a cell of about twice the area changed the easiest direction's value by 0.15 eV on average (8% of the mean value), and by over 0.1 eV in 7 of 12, and the other direction's by 0.13 eV on average (6% of the mean value), and by over 0.1 eV in 3 of 11. One ordered boundary or interface at 0 K isn't a real one, which is more disordered and has many routes.", "lab_check": "This sort missed its lab check, of activation energies in metals. Differences between guests in one metal were off by 0.41 eV, or 148% of their measured size. Differences between metals' self-diffusion were off by 0.50 eV, or 54% of their measured size. Most guests' measurements are of the triple product, which includes segregation, and were compared with the route's top over the guest in the perfect crystal. The median of three of our higher-energy boundaries stood for a polycrystal. Each was taken in its easiest direction, though a real polycrystal needs the harder ones too.", "clean_boundary": {"method": "r²SCAN", "crystal": "fcc", "sigma": 5, "disorientation_deg": 36.87, "energy_J_m2": 1.66, "excess_volume_A": 0.41, "work_of_separation_J_m2": 5.01, "roomiest_hole_radius_A": 2.13, "roomiest_hole_radius_in_the_bulk_A": 1.92, "repeat_in_coincidence_cells": 1, "found_by": "A search of 1,660 trials on interatomic potentials, ranked by the learned PET-MAD, varied the grains' slide, the boundary's number of atoms and its repeat, at the crystal's composition. r²SCAN relaxed the lowest candidates, and this is the lowest of those that ended soundly, or the simplest that ties with it."}, "doubts": ["Some of these results are doubtful; see the notes after them."], "in_the_perfect_crystal": [{"defect": "Te on a site", "searched": {"PET-MAD": {"starts": 5, "forms": 1}, "r²SCAN": {"forms": 1}}, "forms": [{"form": "A", "Te": {"neighbours_A": {"Ir": [2.76, 2.76, 2.77, 2.77, 2.77, 2.77, 2.77, 2.77, 2.77, 2.77, 2.77, 2.77]}, "next_atom_beyond_those_A": 3.84, "Voronoi_volume_A3": 15.0, "from_the_nearest_Ir_site_A": 0.0, "Bader_charge_e": 0.73}, "over_the_lowest_form_eV": {"r²SCAN": 0.0}}], "lowest_form_over_the_lowest_state_of_Te_here_eV": {"r²SCAN": 0.0, "PBEsol": 0.0, "RPBE": 0.0}}, {"defect": "Te in place of Ir, with one Ir vacancy", "searched": {"PET-MAD": {"starts": 20, "forms": 4, "paths": 8}, "r²SCAN": {"forms": 2, "paths": 2, "further_tops_looked_at": 1}}, "forms": [{"form": "A", "Te": {"neighbours_A": {"Ir": [2.65, 2.66, 2.66, 2.66, 2.78, 2.78, 2.88, 2.88, 2.88, 2.88, 2.99]}, "next_atom_beyond_those_A": 3.65, "Voronoi_volume_A3": 16.6, "from_the_nearest_Ir_site_A": 0.25, "Bader_charge_e": 0.69}, "emptiest_Ir_site_before_it_was_emptied": {"neighbours_A": {"Ir": [2.72, 2.72, 2.72, 2.72, 2.72, 2.72, 2.72, 2.72, 2.72, 2.72, 2.72, 2.72]}, "next_atom_beyond_those_A": 3.84, "Voronoi_volume_A3": 14.2}, "nearest_atom_to_that_site_now_A": 2.47, "Te_to_that_A": 2.47, "over_the_lowest_form_eV": {"r²SCAN": 0.0}}, {"form": "B", "Te": {"neighbours_A": {"Ir": [2.75, 2.76, 2.76, 2.76, 2.76, 2.77, 2.77, 2.77, 2.77, 2.77, 2.8, 2.8]}, "next_atom_beyond_those_A": 3.83, "Voronoi_volume_A3": 15.0, "from_the_nearest_Ir_site_A": 0.01, "Bader_charge_e": 0.7}, "emptiest_Ir_site_before_it_was_emptied": {"neighbours_A": {"Ir": [2.72, 2.72, 2.72, 2.72, 2.72, 2.72, 2.72, 2.72, 2.72, 2.72, 2.72, 2.72]}, "next_atom_beyond_those_A": 3.84, "Voronoi_volume_A3": 14.2}, "nearest_atom_to_that_site_now_A": 2.64, "Te_to_that_A": 4.7, "over_the_lowest_form_eV": {"r²SCAN": 0.79}}], "lowest_form_over_the_lowest_state_of_Te_here_eV": {"r²SCAN": 0.82, "PBEsol": 1.07, "RPBE": 0.79}, "main_hops": [{"hop": 1, "between_forms": ["A", "A"], "atoms_that_move_A": [["Te", 2.21]], "Te_at_the_top": {"neighbours_A": {"Ir": [2.48, 2.48, 2.48, 2.48]}, "next_atom_beyond_those_A": 3.04, "Voronoi_volume_A3": 18.4, "Bader_charge_e": 0.76}, "top_over_its_two_ends_eV": {"r²SCAN": [0.71, 0.71]}, "top_over_the_lowest_form_eV": {"r²SCAN": 0.71}}, {"hop": 2, "between_forms": ["A", "B"], "atoms_that_move_A": [["Ir", 2.6]], "Ir_at_the_top": {"neighbours_A": {"Ir": [2.48, 2.49, 2.49, 2.51, 2.84, 2.91, 2.92, 2.99]}, "next_atom_beyond_those_A": 3.41, "Voronoi_volume_A3": 17.7, "Bader_charge_e": 0.06}, "top_over_its_two_ends_eV": {"r²SCAN": [2.74, 1.95]}, "top_over_the_lowest_form_eV": {"r²SCAN": 2.74}}], "lowest_route_in_any_direction": {"hops_in_a_repeat": 7, "repeat_A": 2.72, "highest_hop": 2, "migration_barrier_eV": {"r²SCAN": 2.74, "PBEsol": 2.85, "RPBE": 2.55}}}, {"defect": "Te as an interstitial, or on a site beside an interstitial Ir atom", "not_calculated": "The learned potential put this defect's forms, and any routes that it found, over 1 eV above another's."}], "at_the_boundary": [{"defect": "Te on a site", "searched": {"PET-MAD": {"starts": 23, "forms": 7}, "r²SCAN": {"forms": 1}}, "forms": [{"form": "A", "Te": {"height_A": 0.87, "neighbours_A": {"Ir": [2.75, 2.76, 2.76, 2.76, 2.9, 2.9, 2.9, 2.91, 2.91, 3.0, 3.28]}, "next_atom_beyond_those_A": 3.51, "Voronoi_volume_A3": 17.9, "from_the_nearest_Ir_site_A": 0.24, "Bader_charge_e": 0.63}, "over_the_lowest_form_eV": {"r²SCAN": 0.0}}], "lowest_form_over_the_lowest_state_of_Te_here_eV": {"r²SCAN": 0.0, "PBEsol": 0.0, "RPBE": 0.0}}, {"defect": "Te in place of Ir, with one Ir vacancy", "searched": {"PET-MAD": {"starts": 169, "forms": 169, "paths": 1098}, "r²SCAN": {"forms": 19, "paths": 16, "further_tops_looked_at": 16}}, "forms": [{"form": "A", "Te": {"height_A": 0.1, "neighbours_A": {"Ir": [2.65, 2.7, 2.71, 2.8, 2.8]}, "next_atom_beyond_those_A": 3.19, "Voronoi_volume_A3": 20.3, "from_the_nearest_Ir_site_A": 0.78, "Bader_charge_e": 0.5}, "emptiest_Ir_site_before_it_was_emptied": {"height_A": 1.81, "neighbours_A": {"Ir": [2.5, 2.64, 2.65, 2.65, 2.67, 2.68, 2.71, 2.71, 2.74, 2.74]}, "next_atom_beyond_those_A": 3.69, "Voronoi_volume_A3": 14.9}, "nearest_atom_to_that_site_now_A": 1.74, "Te_to_that_A": 1.74, "over_the_lowest_form_eV": {"r²SCAN": 0.0}}, {"form": "B", "Te": {"height_A": 0.63, "neighbours_A": {"Ir": [2.59, 2.61, 2.61, 2.7, 2.72, 2.72]}, "next_atom_beyond_those_A": 3.18, "Voronoi_volume_A3": 19.2, "from_the_nearest_Ir_site_A": 0.8, "Bader_charge_e": 0.54}, "emptiest_Ir_site_before_it_was_emptied": {"height_A": 1.81, "neighbours_A": {"Ir": [2.5, 2.64, 2.65, 2.65, 2.67, 2.68, 2.71, 2.71, 2.74, 2.74]}, "next_atom_beyond_those_A": 3.69, "Voronoi_volume_A3": 14.9}, "nearest_atom_to_that_site_now_A": 1.94, "Te_to_that_A": 1.94, "over_the_lowest_form_eV": {"r²SCAN": 0.06}}, {"form": "C", "Te": {"height_A": 0.63, "neighbours_A": {"Ir": [2.54, 2.64, 2.66, 2.7, 2.7, 2.84, 2.92, 2.93]}, "next_atom_beyond_those_A": 3.29, "Voronoi_volume_A3": 18.6, "from_the_nearest_Ir_site_A": 0.08, "Bader_charge_e": 0.52}, "emptiest_Ir_site_before_it_was_emptied": {"height_A": 1.09, "neighbours_A": {"Ir": [2.72, 2.72, 2.72, 2.74, 2.74, 2.74, 2.77, 2.77, 2.78, 2.78]}, "next_atom_beyond_those_A": 3.46, "Voronoi_volume_A3": 16.6}, "nearest_atom_to_that_site_now_A": 2.69, "Te_to_that_A": 2.74, "over_the_lowest_form_eV": {"r²SCAN": 0.54}}, {"form": "D", "Te": {"height_A": 0.48, "neighbours_A": {"Ir": [2.62, 2.63, 2.71, 2.73, 2.75, 2.81]}, "next_atom_beyond_those_A": 3.25, "Voronoi_volume_A3": 20.0, "from_the_nearest_Ir_site_A": 1.23, "Bader_charge_e": 0.55}, "emptiest_Ir_site_before_it_was_emptied": {"height_A": 0.59, "neighbours_A": {"Ir": [2.5, 2.63, 2.63, 2.64, 2.66, 2.77, 2.77, 2.78, 2.78]}, "next_atom_beyond_those_A": 3.26, "Voronoi_volume_A3": 15.4}, "nearest_atom_to_that_site_now_A": 1.68, "Te_to_that_A": 1.68, "over_the_lowest_form_eV": {"r²SCAN": 0.59}}, {"form": "E", "Te": {"height_A": 0.18, "neighbours_A": {"Ir": [2.6, 2.6, 2.77, 2.78, 2.79, 2.88, 2.89, 2.98]}, "next_atom_beyond_those_A": 3.36, "Voronoi_volume_A3": 19.1, "from_the_nearest_Ir_site_A": 1.05, "Bader_charge_e": 0.61}, "emptiest_Ir_site_before_it_was_emptied": {"height_A": 1.09, "neighbours_A": {"Ir": [2.72, 2.72, 2.72, 2.74, 2.74, 2.74, 2.77, 2.77, 2.78, 2.78]}, "next_atom_beyond_those_A": 3.46, "Voronoi_volume_A3": 16.6}, "nearest_atom_to_that_site_now_A": 2.67, "Te_to_that_A": 2.82, "over_the_lowest_form_eV": {"r²SCAN": 0.91}}, {"form": "F", "Te": {"height_A": 0.81, "neighbours_A": {"Ir": [2.69, 2.69, 2.8, 2.81, 2.86, 2.86, 2.95, 2.95, 2.99, 3.0, 3.22]}, "next_atom_beyond_those_A": 3.51, "Voronoi_volume_A3": 18.1, "from_the_nearest_Ir_site_A": 0.28, "Bader_charge_e": 0.61}, "emptiest_Ir_site_before_it_was_emptied": {"height_A": 1.09, "neighbours_A": {"Ir": [2.72, 2.72, 2.72, 2.74, 2.74, 2.74, 2.77, 2.77, 2.78, 2.78]}, "next_atom_beyond_those_A": 3.46, "Voronoi_volume_A3": 16.6}, "nearest_atom_to_that_site_now_A": 2.7, "Te_to_that_A": 3.56, "over_the_lowest_form_eV": {"r²SCAN": 1.02}}, {"form": "G", "Te": {"height_A": 0.87, "neighbours_A": {"Ir": [2.73, 2.77, 2.8, 2.81, 2.85, 2.88, 2.9, 2.94, 2.99, 3.0, 3.29, 3.41]}, "next_atom_beyond_those_A": 3.53, "Voronoi_volume_A3": 18.1, "from_the_nearest_Ir_site_A": 0.25, "Bader_charge_e": 0.62}, "emptiest_Ir_site_before_it_was_emptied": {"height_A": 1.81, "neighbours_A": {"Ir": [2.5, 2.64, 2.65, 2.65, 2.67, 2.68, 2.71, 2.71, 2.74, 2.74]}, "next_atom_beyond_those_A": 3.69, "Voronoi_volume_A3": 14.9}, "nearest_atom_to_that_site_now_A": 2.31, "Te_to_that_A": 4.64, "over_the_lowest_form_eV": {"r²SCAN": 1.05}}, {"form": "H", "Te": {"height_A": 0.6, "neighbours_A": {"Ir": [2.52, 2.66, 2.67, 2.67, 2.75, 2.87, 2.87, 2.88, 2.89]}, "next_atom_beyond_those_A": 3.24, "Voronoi_volume_A3": 16.5, "from_the_nearest_Ir_site_A": 0.04, "Bader_charge_e": 0.54}, "emptiest_Ir_site_before_it_was_emptied": {"height_A": 1.81, "neighbours_A": {"Ir": [2.5, 2.64, 2.65, 2.65, 2.67, 2.68, 2.71, 2.71, 2.74, 2.74]}, "next_atom_beyond_those_A": 3.69, "Voronoi_volume_A3": 14.9}, "nearest_atom_to_that_site_now_A": 2.3, "Te_to_that_A": 3.97, "over_the_lowest_form_eV": {"r²SCAN": 1.32}}, {"form": "I", "Te": {"height_A": 0.8, "neighbours_A": {"Ir": [2.73, 2.74, 2.74, 2.79, 2.86, 2.89, 2.9, 2.97, 2.98, 3.07, 3.22]}, "next_atom_beyond_those_A": 3.45, "Voronoi_volume_A3": 18.1, "from_the_nearest_Ir_site_A": 0.31, "Bader_charge_e": 0.61}, "emptiest_Ir_site_before_it_was_emptied": {"height_A": 0.59, "neighbours_A": {"Ir": [2.5, 2.63, 2.63, 2.64, 2.66, 2.77, 2.77, 2.78, 2.78]}, "next_atom_beyond_those_A": 3.26, "Voronoi_volume_A3": 15.4}, "nearest_atom_to_that_site_now_A": 1.97, "Te_to_that_A": 5.44, "host_atoms_well_off_their_sites": 1, "over_the_lowest_form_eV": {"r²SCAN": 1.72}}], "lowest_form_over_the_lowest_state_of_Te_here_eV": {"r²SCAN": 0.46, "PBEsol": 0.69, "RPBE": 0.49}, "main_hops": [{"hop": 1, "between_forms": ["D", "G"], "atoms_that_move_A": [["Ir", 2.36], ["Te", 1.02]], "Te_at_the_top": {"height_A": 0.48, "neighbours_A": {"Ir": [2.64, 2.67, 2.68, 2.7, 2.73, 2.78, 2.78]}, "next_atom_beyond_those_A": 3.26, "Voronoi_volume_A3": 18.6, "Bader_charge_e": 0.63}, "top_over_its_two_ends_eV": {"r²SCAN": [1.14, 0.68]}, "top_over_the_lowest_form_eV": {"r²SCAN": 1.74}}, {"hop": 2, "between_forms": ["H", "C"], "atoms_that_move_A": [["Ir", 2.69]], "Ir_at_the_top": {"height_A": 1.37, "neighbours_A": {"Ir": [2.38, 2.52, 2.54, 2.7, 2.75, 2.79, 2.85]}, "next_atom_beyond_those_A": 3.27, "Voronoi_volume_A3": 18.3, "Bader_charge_e": 0.02}, "top_over_its_two_ends_eV": {"r²SCAN": [0.63, 1.41]}, "top_over_the_lowest_form_eV": {"r²SCAN": 1.95}}, {"hop": 3, "between_forms": ["E", "F"], "atoms_that_move_A": [["Te", 2.67]], "Te_at_the_top": {"height_A": 0.48, "neighbours_A": {"Ir": [2.45, 2.45, 2.55, 2.55]}, "next_atom_beyond_those_A": 3.0, "Voronoi_volume_A3": 20.6, "Bader_charge_e": 0.64}, "top_over_its_two_ends_eV": {"r²SCAN": [1.17, 1.06]}, "top_over_the_lowest_form_eV": {"r²SCAN": 2.09}}, {"hop": 4, "between_forms": ["one that isn't listed", "D"], "atoms_that_move_A": [["Ir", 2.32]], "Ir_at_the_top": {"height_A": 0.47, "neighbours_A": {"Ir": [2.48, 2.62, 2.67, 2.8], "Te": [2.67]}, "next_atom_beyond_those_A": 3.12, "Voronoi_volume_A3": 19.3, "Bader_charge_e": -0.06}, "top_over_the_lowest_form_eV": {"r²SCAN": 2.13}}, {"hop": 5, "between_forms": ["E", "I"], "atoms_that_move_A": [["Ir", 1.95]], "Ir_at_the_top": {"height_A": 0.51, "neighbours_A": {"Ir": [2.49, 2.51, 2.63, 2.67, 2.68, 2.89, 3.1]}, "next_atom_beyond_those_A": 3.31, "Voronoi_volume_A3": 19.3, "Bader_charge_e": 0.02}, "top_over_its_two_ends_eV": {"r²SCAN": [1.24, 0.44]}, "top_over_the_lowest_form_eV": {"r²SCAN": 2.15}}], "lowest_route_along_[001]": {"hops_in_a_repeat": 10, "repeat_A": {"[001]": 3.85, "[1-30]": 0.0}, "highest_hop": 2, "migration_barrier_eV": {"r²SCAN": 1.95, "PBEsol": 2.14, "RPBE": 1.84}}, "lowest_route_along_[1-30]": {"hops_in_a_repeat": 22, "repeat_A": {"[001]": 0.0, "[1-30]": 6.08}, "highest_hop": 5, "migration_barrier_eV": {"r²SCAN": 2.15, "PBEsol": 2.28, "RPBE": 1.96}}}, {"defect": "Te as an interstitial, or on a site beside an interstitial Ir atom", "searched": {"PET-MAD": {"starts": 141, "forms": 78, "paths": 2127}, "r²SCAN": {"forms": 18, "paths": 12, "further_tops_looked_at": 27}}, "forms": [{"form": "A", "Te": {"height_A": 1.47, "neighbours_A": {"Ir": [2.49, 2.54, 2.6, 2.6, 2.67, 2.67]}, "next_atom_beyond_those_A": 2.94, "Voronoi_volume_A3": 16.9, "from_the_nearest_Ir_site_A": 1.22, "Bader_charge_e": 0.67}, "Ir_atom_farthest_off_a_site": {"height_A": 1.06, "neighbours_A": {"Ir": [2.51, 2.52, 2.57, 2.58, 2.64, 2.67, 2.82, 2.95], "Te": [2.6]}, "next_atom_beyond_those_A": 3.26, "Voronoi_volume_A3": 15.0, "from_the_nearest_Ir_site_A": 1.7}, "Te_to_that_A": 2.6, "host_atoms_well_off_their_sites": 3, "over_the_lowest_form_eV": {"r²SCAN": 0.0}}, {"form": "B", "Te": {"height_A": 2.34, "neighbours_A": {"Ir": [2.67, 2.67, 2.7, 2.75, 2.75, 2.98, 2.98, 3.18, 3.18, 3.18, 3.28, 3.28]}, "next_atom_beyond_those_A": 3.39, "Voronoi_volume_A3": 18.1, "from_the_nearest_Ir_site_A": 0.69, "Bader_charge_e": 0.69}, "Ir_atom_farthest_off_a_site": {"height_A": 1.09, "neighbours_A": {"Ir": [2.49, 2.54, 2.61, 2.64, 2.65, 2.69, 2.81, 2.85, 3.05], "Te": [2.67]}, "next_atom_beyond_those_A": 3.35, "Voronoi_volume_A3": 15.1, "from_the_nearest_Ir_site_A": 1.61}, "Te_to_that_A": 2.67, "host_atoms_well_off_their_sites": 4, "over_the_lowest_form_eV": {"r²SCAN": 0.04}}, {"form": "C", "Te": {"height_A": 0.81, "neighbours_A": {"Ir": [2.74, 2.74, 2.79, 2.79, 2.85, 2.86, 2.97, 2.99, 3.0, 3.08, 3.28]}, "next_atom_beyond_those_A": 3.45, "Voronoi_volume_A3": 18.1, "from_the_nearest_Ir_site_A": 0.29, "Bader_charge_e": 0.64}, "Ir_atom_farthest_off_a_site": {"height_A": 0.6, "neighbours_A": {"Ir": [2.37, 2.48, 2.48, 2.53, 2.61, 2.61, 2.62]}, "next_atom_beyond_those_A": 2.9, "Voronoi_volume_A3": 13.9, "from_the_nearest_Ir_site_A": 1.97}, "Te_to_that_A": 4.12, "host_atoms_well_off_their_sites": 2, "over_the_lowest_form_eV": {"r²SCAN": 0.22}}, {"form": "D", "Te": {"height_A": 0.74, "neighbours_A": {"Ir": [2.46, 2.46, 2.51, 2.57, 2.57, 2.58, 2.87, 2.89]}, "next_atom_beyond_those_A": 3.27, "Voronoi_volume_A3": 15.3, "from_the_nearest_Ir_site_A": 1.4, "Bader_charge_e": 0.78}, "Ir_atom_farthest_off_a_site": {"height_A": 0.22, "neighbours_A": {"Te": [2.51], "Ir": [2.54, 2.54, 2.6, 2.6, 2.67, 2.7, 2.8, 2.95, 2.95]}, "next_atom_beyond_those_A": 3.48, "Voronoi_volume_A3": 15.1, "from_the_nearest_Ir_site_A": 1.63}, "Te_to_that_A": 2.51, "host_atoms_well_off_their_sites": 2, "over_the_lowest_form_eV": {"r²SCAN": 0.23}}, {"form": "E", "Te": {"height_A": 0.27, "neighbours_A": {"Ir": [2.46, 2.5, 2.5, 2.64, 2.7, 2.9, 2.9, 3.08]}, "next_atom_beyond_those_A": 3.15, "Voronoi_volume_A3": 16.2, "from_the_nearest_Ir_site_A": 1.23, "Bader_charge_e": 0.76}, "Ir_atom_farthest_off_a_site": {"height_A": 0.84, "neighbours_A": {"Ir": [2.44, 2.45, 2.59, 2.59, 2.6, 2.66, 2.69], "Te": [2.46]}, "next_atom_beyond_those_A": 3.28, "Voronoi_volume_A3": 14.2, "from_the_nearest_Ir_site_A": 1.49}, "Te_to_that_A": 2.46, "host_atoms_well_off_their_sites": 1, "over_the_lowest_form_eV": {"r²SCAN": 0.58}}, {"form": "F", "Te": {"height_A": 0.58, "neighbours_A": {"Ir": [2.59, 2.6, 2.62, 2.64, 2.71, 2.76, 2.84, 2.86, 3.07, 3.24]}, "next_atom_beyond_those_A": 3.29, "Voronoi_volume_A3": 16.3, "from_the_nearest_Ir_site_A": 0.29, "Bader_charge_e": 0.61}, "Ir_atom_farthest_off_a_site": {"height_A": 0.68, "neighbours_A": {"Ir": [2.38, 2.44, 2.46, 2.55, 2.61, 2.62, 2.65]}, "next_atom_beyond_those_A": 2.95, "Voronoi_volume_A3": 14.1, "from_the_nearest_Ir_site_A": 1.91}, "Te_to_that_A": 4.49, "host_atoms_well_off_their_sites": 2, "over_the_lowest_form_eV": {"r²SCAN": 0.64}}, {"form": "G", "Te": {"height_A": 0.88, "neighbours_A": {"Ir": [2.62, 2.72, 2.73, 2.76, 2.77, 2.93, 2.94, 2.97, 3.04, 3.07, 3.17, 3.33]}, "next_atom_beyond_those_A": 3.5, "Voronoi_volume_A3": 17.4, "from_the_nearest_Ir_site_A": 0.25, "Bader_charge_e": 0.61}, "Ir_atom_farthest_off_a_site": {"height_A": 1.14, "neighbours_A": {"Ir": [2.5, 2.54, 2.56, 2.57, 2.6, 2.65, 2.74, 2.78]}, "next_atom_beyond_those_A": 3.1, "Voronoi_volume_A3": 15.2, "from_the_nearest_Ir_site_A": 1.54}, "Te_to_that_A": 4.18, "host_atoms_well_off_their_sites": 4, "over_the_lowest_form_eV": {"r²SCAN": 0.88}}], "lowest_form_over_the_lowest_state_of_Te_here_eV": {"r²SCAN": 1.31, "PBEsol": 1.46, "RPBE": 1.23}, "main_hops": [{"hop": 1, "between_forms": ["D", "E"], "atoms_that_move_A": [["Ir", 1.7], ["Ir", 1.43], ["Te", 1.27], ["Ir", 1.26]], "Te_at_the_top": {"height_A": 0.05, "neighbours_A": {"Ir": [2.48, 2.53, 2.53, 2.69, 2.7, 2.7, 2.81, 2.89, 3.07, 3.07]}, "next_atom_beyond_those_A": 3.59, "Voronoi_volume_A3": 15.8, "Bader_charge_e": 0.75}, "top_over_its_two_ends_eV": {"r²SCAN": [0.94, 0.6]}, "top_over_the_lowest_form_eV": {"r²SCAN": 1.17}}, {"hop": 2, "between_forms": ["C", "G"], "atoms_that_move_A": [["Ir", 1.54], ["Ir", 1.43], ["Ir", 1.33], ["Ir", 1.21]], "Ir_at_the_top": {"height_A": 1.48, "neighbours_A": {"Ir": [2.51, 2.52, 2.52, 2.54, 2.57, 2.71, 2.79, 3.02, 3.08, 3.1]}, "next_atom_beyond_those_A": 3.42, "Voronoi_volume_A3": 15.3, "Bader_charge_e": 0.0}, "top_over_its_two_ends_eV": {"r²SCAN": [1.07, 0.41]}, "top_over_the_lowest_form_eV": {"r²SCAN": 1.29}}, {"hop": 3, "between_forms": ["F", "E"], "atoms_that_move_A": [["Ir", 2.34], ["Te", 2.02], ["Ir", 2.0], ["Ir", 1.49]], "Te_at_the_top": {"height_A": 0.39, "neighbours_A": {"Ir": [2.46, 2.46, 2.47, 2.47, 2.61, 2.76, 3.02]}, "next_atom_beyond_those_A": 3.13, "Voronoi_volume_A3": 15.9, "Bader_charge_e": 0.78}, "top_over_its_two_ends_eV": {"r²SCAN": [0.69, 0.75]}, "top_over_the_lowest_form_eV": {"r²SCAN": 1.33}}], "lowest_route_along_[001]": {"hops_in_a_repeat": 10, "repeat_A": {"[001]": 3.84, "[1-30]": 0.0}, "highest_hop": 3, "migration_barrier_eV": {"r²SCAN": 1.33, "PBEsol": 1.57, "RPBE": 1.35}}, "lowest_route_along_[1-30]": {"hops_in_a_repeat": 14, "repeat_A": {"[001]": 0.0, "[1-30]": 6.08}, "highest_hop": 2, "migration_barrier_eV": {"r²SCAN": 1.29, "PBEsol": 1.21, "RPBE": 1.13}}}], "result": {"in the perfect crystal": {"carried_in_r²SCAN_by": "Te in place of Ir, with one Ir vacancy", "activation_energy_eV": {"r²SCAN": 3.57, "PBEsol": 3.92, "RPBE": 3.34}}, "along [001]": {"carried_in_r²SCAN_by": "Te in place of Ir, with one Ir vacancy", "activation_energy_eV": {"r²SCAN": 2.41, "PBEsol": 2.83, "RPBE": 2.32}}, "along [1-30]": {"carried_in_r²SCAN_by": "Te as an interstitial, or on a site beside an interstitial Ir atom", "activation_energy_eV": {"r²SCAN": 2.61, "PBEsol": 2.67, "RPBE": 2.36}}, "segregation_energy_eV_negative_if_bound": {"r²SCAN": -1.77, "PBEsol": -1.87, "RPBE": -1.73}, "easiest_top_over_the_lowest_state_in_the_perfect_crystal_eV": {"r²SCAN": 0.64, "PBEsol": 0.8, "RPBE": 0.59}, "easiest_direction_less_the_perfect_crystal_eV": {"r²SCAN": -1.15, "PBEsol": -1.25, "RPBE": -1.02}, "agreement": "The methods agree on the sign. In r²SCAN, PBEsol and RPBE the activation energy is lower along the boundary. They span 0.23 eV, or 18% of the largest.", "with_the_segregation_energy_counted": {"about": "That difference plus the segregation energy is the change in the activation energy of the flux of Te, while it's dilute and in equilibrium with the perfect crystal. A strongly bound one soon fills its sites, and then gains less.", "easiest_direction_less_the_perfect_crystal_eV": {"r²SCAN": -2.93, "PBEsol": -3.12, "RPBE": -2.76}, "agreement": "The methods agree on the sign. In r²SCAN, PBEsol and RPBE that flux has a lower activation energy along the boundary. They span 0.36 eV, or 12% of the largest."}, "log10_rates": {"about": "The common logarithm of (kT/h) exp(−E/kT), per second, with that activation energy as E. The prefactor is assumed, and entropies and correlation are left out, so it may be off by a few powers of ten.", "at_100_C": {"easiest direction": {"r²SCAN": -19.7, "PBEsol": -23.2, "RPBE": -18.4, "spread": 4.8}, "perfect crystal": {"r²SCAN": -35.3, "PBEsol": -40.1, "RPBE": -32.2, "spread": 7.9}}, "at_400_C": {"easiest direction": {"r²SCAN": -4.9, "PBEsol": -6.8, "RPBE": -4.2, "spread": 2.6}, "perfect crystal": {"r²SCAN": -13.6, "PBEsol": -16.2, "RPBE": -11.9, "spread": 4.3}}}}, "structures": {"of": "Te in place of Ir, with one Ir vacancy, at the boundary, relaxed in r²SCAN", "cell_A": [[7.69, 6.0794, 0.0], [-7.69, 6.0794, 0.0], [0.0, 0.0, 27.5599]], "boundary_at_z_A": 13.78, "symbols": "Ir Ir Ir Ir Ir Ir Ir Ir Ir Ir Ir Ir Ir Ir Ir Ir Ir Ir Ir Ir Ir Ir Ir Ir Ir Ir Ir Ir Ir Ir Ir Ir Ir Ir Ir Ir Ir Ir Ir Ir Ir Ir Ir Ir Ir Ir Ir Ir Ir Ir Ir Ir Ir Ir Ir Ir Ir Ir Ir Ir Ir Ir Ir Ir Ir Ir Ir Ir Ir Ir Ir Ir Ir Ir Ir Ir Ir Ir Ir Ir Ir Ir Ir Ir Ir Ir Ir Ir Ir Ir Ir Ir Ir Ir Ir Ir Ir Ir Ir Ir Ir Ir Ir Ir Ir Ir Ir Ir Ir Ir Ir Ir Ir Ir Ir Ir Ir Ir Ir Ir Ir Ir Ir Ir Ir Ir Ir Ir Ir Ir Ir Ir Ir Ir Ir Ir Ir Ir Ir Ir Ir Ir Ir Ir Ir Ir Ir Ir Ir Ir Ir Ir Ir Ir Ir Ir Ir Ir Ir Ir Ir Ir Ir Ir Ir Ir Ir Ir Ir Ir Ir Ir Ir Ir Te", "lowest_form_A": [[-0.96, 8.61, 0.59], [-2.88, 6.67, 1.09], [-0.96, 10.94, 1.81], [-0.96, 7.9, 25.75], [-2.88, 9.71, 26.47], [-0.96, 11.64, 26.97], [2.88, 2.53, 0.59], [0.96, 0.59, 1.09], [2.88, 4.87, 1.81], [2.88, 1.83, 25.75], [0.96, 3.63, 26.47], [2.88, 5.57, 26.97], [2.88, 8.61, 0.59], [0.96, 6.67, 1.09], [2.88, 10.94, 1.81], [2.88, 7.9, 25.75], [0.96, 9.71, 26.47], [2.88, 11.64, 26.97], [6.73, 8.61, 0.59], [4.81, 6.67, 1.09], [6.73, 10.94, 1.81], [6.73, 7.9, 25.75], [4.81, 9.71, 26.47], [6.73, 11.64, 26.97], [-2.88, 9.1, 2.32], [-0.96, 7.31, 2.91], [-2.88, 11.54, 3.54], [-0.96, 9.72, 4.19], [-2.88, 7.91, 4.76], [-0.97, 12.16, 5.36], [-2.89, 10.34, 6.0], [-0.96, 8.51, 6.61], [-2.89, 6.71, 7.18], [-0.95, 10.96, 7.82], [-2.89, 9.15, 8.43], [-0.97, 7.31, 9.03], [-2.89, 11.59, 9.62], [-0.96, 9.77, 10.24], [-2.89, 7.93, 10.84], [-0.97, 6.1, 11.46], [-2.89, 10.35, 12.0], [-0.94, 8.58, 12.67], [-2.88, 9.56, 14.42], [-0.96, 11.54, 14.86], [-0.95, 9.12, 16.13], [-2.89, 10.89, 16.69], [-0.98, 6.69, 17.29], [-2.88, 8.48, 17.94], [-0.96, 10.3, 18.53], [-2.89, 6.07, 19.11], [-0.97, 7.88, 19.75], [-2.88, 9.72, 20.37], [-0.95, 11.52, 20.94], [-2.88, 7.28, 21.58], [-0.96, 9.1, 22.2], [-2.88, 10.93, 22.78], [-0.96, 6.67, 23.37], [-2.88, 8.48, 24.02], [-0.96, 10.34, 24.64], [-2.88, 12.13, 25.24], [0.96, 3.02, 2.32], [2.88, 1.23, 2.92], [0.96, 5.46, 3.54], [2.88, 3.64, 4.19], [0.96, 1.83, 4.76], [2.89, 6.08, 5.36], [0.96, 4.27, 5.98], [2.88, 2.43, 6.61], [0.96, 0.64, 7.18], [2.87, 4.88, 7.82], [0.96, 3.06, 8.42], [2.88, 1.23, 9.03], [0.95, 5.51, 9.6], [2.88, 3.69, 10.24], [0.96, 1.84, 10.86], [2.88, 0.02, 11.46], [0.95, 4.28, 11.98], [2.86, 2.5, 12.67], [0.96, 0.54, 13.19], [0.96, 3.51, 14.37], [2.88, 5.46, 14.86], [0.98, 1.18, 15.61], [2.87, 3.04, 16.13], [0.95, 4.83, 16.7], [2.9, 0.61, 17.29], [0.96, 2.42, 17.97], [2.88, 4.23, 18.53], [0.96, -0.02, 19.14], [2.89, 1.8, 19.75], [0.96, 3.64, 20.38], [2.87, 5.45, 20.94], [0.96, 1.21, 21.58], [2.88, 3.02, 22.2], [0.96, 4.85, 22.8], [2.88, 0.59, 23.37], [0.96, 2.4, 24.02], [2.88, 4.26, 24.64], [0.96, 6.05, 25.24], [0.96, 9.1, 2.32], [2.88, 7.31, 2.92], [0.96, 11.54, 3.54], [2.88, 9.72, 4.19], [0.96, 7.91, 4.76], [2.88, 12.16, 5.36], [0.96, 10.35, 5.98], [2.88, 8.51, 6.61], [0.96, 6.72, 7.18], [2.88, 10.96, 7.81], [0.96, 9.14, 8.42], [2.88, 7.31, 9.03], [0.97, 11.59, 9.6], [2.89, 9.77, 10.25], [0.95, 7.92, 10.87], [2.88, 6.13, 11.47], [0.96, 10.36, 11.98], [2.87, 8.53, 12.69], [0.95, 6.62, 13.19], [0.96, 9.6, 14.37], [2.84, 11.48, 14.89], [0.93, 7.26, 15.61], [2.88, 9.1, 16.11], [0.96, 10.91, 16.7], [2.88, 6.68, 17.33], [0.96, 8.5, 17.97], [2.89, 10.32, 18.53], [0.96, 6.06, 19.14], [2.88, 7.88, 19.76], [0.96, 9.72, 20.38], [2.88, 11.52, 20.95], [0.96, 7.29, 21.58], [2.89, 9.1, 22.2], [0.96, 10.93, 22.8], [2.88, 6.67, 23.37], [0.96, 8.48, 24.02], [2.88, 10.34, 24.64], [0.96, 12.13, 25.24], [4.81, 9.1, 2.32], [6.73, 7.31, 2.92], [4.8, 11.53, 3.54], [6.73, 9.72, 4.19], [4.8, 7.91, 4.76], [6.73, 12.16, 5.36], [4.8, 10.35, 5.98], [6.73, 8.51, 6.61], [4.8, 6.71, 7.18], [6.73, 10.96, 7.81], [4.8, 9.14, 8.43], [6.73, 7.31, 9.03], [4.8, 11.58, 9.62], [6.72, 9.77, 10.25], [4.8, 7.92, 10.87], [6.73, 6.13, 11.47], [4.8, 10.35, 11.98], [6.73, 8.53, 12.69], [4.8, 6.61, 13.2], [4.8, 9.6, 14.38], [6.77, 11.48, 14.89], [4.8, 7.25, 15.61], [6.73, 9.1, 16.11], [4.8, 10.92, 16.69], [6.73, 6.68, 17.33], [4.8, 8.51, 17.96], [6.72, 10.32, 18.53], [4.8, 6.08, 19.13], [6.73, 7.88, 19.76], [4.8, 9.73, 20.38], [6.73, 11.52, 20.95], [4.8, 7.28, 21.58], [6.73, 9.1, 22.2], [4.81, 10.94, 22.8], [6.72, 6.67, 23.37], [4.8, 8.48, 24.02], [6.73, 10.34, 24.64], [4.81, 12.13, 25.24], [-2.88, 6.96, 13.88]], "top_of_the_easiest_route_A": [[-0.96, 8.61, 0.59], [-2.88, 6.67, 1.09], [-0.96, 10.94, 1.81], [-0.96, 7.9, 25.75], [-2.88, 9.71, 26.47], [-0.96, 11.64, 26.97], [2.88, 2.53, 0.59], [0.96, 0.59, 1.09], [2.88, 4.87, 1.81], [2.88, 1.83, 25.75], [0.96, 3.63, 26.47], [2.88, 5.57, 26.97], [2.88, 8.61, 0.59], [0.96, 6.67, 1.09], [2.88, 10.94, 1.81], [2.88, 7.9, 25.75], [0.96, 9.71, 26.47], [2.88, 11.64, 26.97], [6.73, 8.61, 0.59], [4.81, 6.67, 1.09], [6.73, 10.94, 1.81], [6.73, 7.9, 25.75], [4.81, 9.71, 26.47], [6.73, 11.64, 26.97], [-2.88, 9.1, 2.31], [-0.96, 7.31, 2.91], [-2.88, 11.54, 3.54], [-0.95, 9.73, 4.18], [-2.87, 7.91, 4.75], [-0.95, 12.16, 5.36], [-2.87, 10.34, 5.98], [-0.95, 8.51, 6.59], [-2.87, 6.71, 7.17], [-0.93, 10.96, 7.79], [-2.87, 9.15, 8.43], [-0.94, 7.32, 9.02], [-2.86, 11.56, 9.63], [-0.89, 9.72, 10.13], [-2.81, 8.05, 10.92], [-0.88, 6.08, 11.39], [-1.86, 10.16, 12.41], [-3.02, 9.67, 14.43], [-0.98, 11.48, 14.77], [-2.94, 7.29, 15.57], [-1.0, 9.11, 16.08], [-2.92, 10.93, 16.73], [-0.99, 6.69, 17.32], [-2.91, 8.49, 17.95], [-0.99, 10.31, 18.54], [-2.91, 6.06, 19.14], [-0.98, 7.88, 19.76], [-2.91, 9.72, 20.38], [-0.98, 11.52, 20.96], [-2.9, 7.28, 21.58], [-0.98, 9.1, 22.21], [-2.9, 10.93, 22.81], [-0.97, 6.67, 23.38], [-2.89, 8.48, 24.02], [-0.97, 10.34, 24.65], [-2.89, 12.13, 25.25], [0.96, 3.02, 2.31], [2.89, 1.23, 2.91], [0.97, 5.46, 3.54], [2.89, 3.64, 4.19], [0.97, 1.83, 4.75], [2.9, 6.08, 5.35], [0.98, 4.27, 5.97], [2.9, 2.43, 6.6], [0.99, 0.64, 7.17], [2.9, 4.87, 7.81], [0.99, 3.06, 8.41], [2.92, 1.24, 9.02], [0.99, 5.5, 9.57], [2.92, 3.7, 10.27], [1.02, 1.85, 10.84], [2.87, 0.03, 11.44], [0.99, 4.27, 11.96], [2.85, 2.55, 12.72], [0.98, 0.58, 13.19], [0.91, 3.53, 14.38], [2.84, 5.46, 14.88], [0.91, 1.18, 15.61], [2.8, 3.02, 16.13], [0.93, 4.83, 16.72], [2.84, 0.6, 17.34], [0.92, 2.41, 17.99], [2.85, 4.23, 18.55], [0.93, -0.02, 19.15], [2.86, 1.8, 19.77], [0.94, 3.64, 20.39], [2.86, 5.44, 20.96], [0.95, 1.2, 21.59], [2.87, 3.02, 22.21], [0.95, 4.85, 22.81], [2.87, 0.59, 23.38], [0.95, 2.4, 24.02], [2.88, 4.26, 24.65], [0.96, 6.05, 25.25], [0.97, 9.1, 2.31], [2.89, 7.3, 2.91], [0.97, 11.53, 3.54], [2.9, 9.72, 4.18], [0.97, 7.91, 4.75], [2.9, 12.16, 5.35], [0.98, 10.35, 5.96], [2.9, 8.51, 6.6], [0.98, 6.71, 7.17], [2.91, 10.95, 7.8], [1.01, 9.13, 8.39], [2.9, 7.3, 9.02], [0.99, 11.58, 9.57], [2.88, 9.77, 10.24], [0.97, 7.91, 10.87], [2.88, 6.12, 11.44], [0.9, 10.33, 12.0], [2.87, 8.52, 12.67], [0.99, 6.62, 13.19], [0.98, 9.58, 14.36], [2.8, 11.49, 14.93], [0.93, 7.26, 15.59], [2.87, 9.09, 16.1], [0.91, 10.9, 16.7], [2.86, 6.68, 17.33], [0.93, 8.5, 17.96], [2.86, 10.31, 18.54], [0.94, 6.07, 19.15], [2.86, 7.88, 19.76], [0.94, 9.72, 20.39], [2.86, 11.52, 20.96], [0.94, 7.28, 21.58], [2.87, 9.1, 22.21], [0.95, 10.93, 22.81], [2.87, 6.67, 23.38], [0.95, 8.48, 24.02], [2.88, 10.34, 24.65], [0.96, 12.13, 25.24], [4.81, 9.1, 2.32], [6.74, 7.3, 2.91], [4.81, 11.54, 3.54], [6.74, 9.72, 4.18], [4.82, 7.91, 4.77], [6.74, 12.16, 5.35], [4.82, 10.34, 5.98], [6.76, 8.52, 6.61], [4.82, 6.71, 7.2], [6.74, 10.96, 7.79], [4.82, 9.15, 8.43], [6.75, 7.31, 9.01], [4.83, 11.61, 9.62], [6.75, 9.74, 10.22], [4.81, 7.87, 10.85], [6.8, 6.2, 11.39], [4.82, 10.3, 11.94], [6.73, 8.53, 12.68], [4.83, 6.48, 13.15], [4.79, 9.59, 14.37], [6.76, 11.5, 14.93], [4.77, 7.25, 15.56], [6.69, 9.09, 16.12], [4.78, 10.92, 16.69], [6.69, 6.68, 17.34], [4.77, 8.49, 17.96], [6.69, 10.31, 18.55], [4.78, 6.07, 19.16], [6.7, 7.88, 19.77], [4.78, 9.72, 20.39], [6.71, 11.52, 20.96], [4.78, 7.28, 21.59], [6.71, 9.1, 22.2], [4.79, 10.93, 22.81], [6.72, 6.67, 23.37], [4.8, 8.48, 24.02], [6.72, 10.34, 24.65], [4.8, 12.13, 25.24], [-2.77, 6.57, 13.14]]}, "notes_on_the_results": {"doubts": ["For Te as an interstitial, or on a site beside an interstitial Ir atom, at the boundary: its highest hop along [001] moves 4 atoms at once, by 7.8 Å in all, in a cell only 9.8 Å wide, so its barrier may depend on that width."]}, "run_times": ["search for forms and paths on the learned potential PET-MAD, 23 runs (107 to 177 atoms): 2 to 3,892 s each on 8 vCPUs (AMD EPYC, Intel Xeon).", "search for forms and paths on the learned potential PET-MAD, 2 runs (175 to 177 atoms): 4,962 to 7,962 s each on 16 vCPUs (AMD EPYC, Intel Xeon).", "force constants on the learned potential PET-MAD, from which DFT's optimiser starts, 28 runs (175 to 177 atoms): 46 to 300 s each on 8 vCPUs (AMD EPYC, Intel Xeon).", "r²SCAN relaxations of forms, paths and saddles in the DFT code, 32 runs (175 to 177 atoms): 19 to 206 s each on one H100.", "r²SCAN single point, with a search for lower electronic states, in the DFT code, 30 runs (107 to 177 atoms): 42 to 90 s each on one H100.", "PBEsol stresses of the perfect crystal, for its lattice, in the DFT code (1 atoms): 5 s on 16 vCPUs (AMD EPYC).", "PBEsol single point, with a search for lower electronic states, in the DFT code, 10 runs (175 to 177 atoms): 29 to 41 s each on one H100.", "RPBE stresses of the perfect crystal, for its lattice, in the DFT code (1 atoms): 5 s on 16 vCPUs (AMD EPYC).", "RPBE single point, with a search for lower electronic states, in the DFT code, 10 runs (175 to 177 atoms): 28 to 44 s each on one H100.", "r²SCAN single point, with a search for lower electronic states, in the DFT code, 2 runs (108 to 176 atoms): 49 to 62 s each on one H200.", "PBEsol single point, with a search for lower electronic states, in the DFT code (176 atoms): 26 s on one H200.", "RPBE single point, with a search for lower electronic states, in the DFT code (176 atoms): 26 s on one H200.", "r²SCAN relaxations of forms, paths and saddles in the DFT code, 5 runs (107 to 108 atoms): 413 to 1,141 s each on 8 vCPUs (AMD EPYC 9755).", "PBEsol single point, with a search for lower electronic states, in the DFT code, 4 runs (107 to 108 atoms): 218 to 416 s each on 8 vCPUs (AMD EPYC, AMD EPYC 9755).", "RPBE single point, with a search for lower electronic states, in the DFT code, 4 runs (107 to 108 atoms): 228 to 402 s each on 8 vCPUs (AMD EPYC, AMD EPYC 9755)."]}